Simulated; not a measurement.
{"formula": "SrGa2Si2O8", "space_group": "C2/c", "property": "point defect", "of": {"defect": "P on Si's site", "site": ["Si", "8f", 0.0792, 0.1396, 0.508]}, "method": {"name": "r²SCAN supercell at one k-point, searched from several starting structures in PBEsol, corrected for its size, and set against HSE06's band edges", "program": "VASP 6.6.1, with our DFT code for the band edges and the permittivity, and pydefect 0.10.1 for the correction"}, "notes": ["Charges from +1 to −1 were calculated, in a supercell of 104 atoms whose images lie 11.8 Å apart. There, at one mean-value k-point, away from Γ, VASP relaxed twelve defect structures with PBEsol, and then, with r²SCAN, the best at each charge that the defect held. A relaxation stops, often at its first step in the second functional, once it is predicted to gain under 4 meV more in the first or 8 meV in the second, and that gain is counted. One that runs out of steps may have up to 50 meV left. The size correction (after Kumagai and Oba) uses a static permittivity of 5.7 to 10.9 by axis. Of two sites it is on the one that is lowest at a charge of +1, by 0.04 eV in PBEsol. Its other charges were started only there, and on another site its levels may differ.", "The remaining notes are on the crystal's structure and ground state.", "A real form can lie above another if it is made at high pressure or temperature. DFT can also misrank two forms, as r²SCAN puts rutile above anatase, and hcp Co above bcc.", "The gap in r²SCAN is typically 20 to 30% too narrow, by our tests."], "caution": "Some of these results are doubtful; see the notes after them.", "structure": {"cell": {"a": 13.253, "b": 13.169, "c": 8.504, "beta": 99.93}, "sites": [["Sr", "8f", 0.1842, 0.2463, 0.1993], ["Ga", "8f", 0.0799, 0.3735, 0.5242], ["Ga", "8f", 0.1301, 0.0713, 0.8804], ["Si", "8f", 0.0792, 0.1396, 0.508], ["Si", "8f", 0.1444, 0.4215, 0.9021], ["O", "8f", 0.0439, 0.1339, 0.9973], ["O", "8f", 0.059, 0.3743, 0.9977], ["O", "8f", 0.1076, 0.2503, 0.4405], ["O", "8f", 0.1189, 0.0647, 0.3795], ["O", "8f", 0.1356, 0.4568, 0.392], ["O", "8f", 0.1414, 0.1267, 0.6884], ["O", "8f", 0.1474, 0.3712, 0.729], ["O", "8f", 0.2503, 0.3751, 0.0061]], "relaxed_in": "r²SCAN", "starting_structure": "a measured one from the Crystallography Open Database"}, "values": {"host_band_gap_eV": 5.86, "stable_charges": null, "transition_levels": [{"charges": "+1/0", "above_valence_band_eV": null, "below_conduction_band_eV": null}], "formation_energy_with_fermi_level_at_valence_band_top_eV": {"+1": -3.19, "0": null}, "formation_energy_with_fermi_level_in_mid_gap_eV": -0.26, "growth_for_these_energies": {"favours_the_defect": "most", "chemical_potentials_from_elements_at_0_K_eV": {"P": -1.09, "Si": -2.35}, "in_equilibrium_with": ["solid Ga₂O₃ from the Materials Project", "solid SiO₂ from the Materials Project", "solid GaO from our own calculations", "solid Sr₃(PO₄)₂ from the Materials Project"]}}, "ground_state": {"method": "r²SCAN", "program": "our DFT code", "energy_above_hull_meV_per_atom": 19, "magnetic_order": "none"}, "notes_on_the_results": {"notes": ["Aligned by the mean electrostatic potential, HSE06's valence-band top lies 0.83 eV below r²SCAN's, and its conduction-band bottom 0.37 eV above r²SCAN's, whose gap is 4.66 eV with the supercell's settings. Unless it is said below, a deep level stays put while those edges move, so its depth changes by that edge's shift.", "The level (+1/0) isn't settled: at a charge of 0, the search for a trapped electron found only one that has at most a quarter of its orbital on any one atom, and whose depth this method can't give. Such a carrier can still be a small polaron that one atom shares with its neighbours. By r²SCAN or r²SCAN+rVV10, with the self-interaction taken out, most that we examined had over two thirds of their orbital on seven atoms.", "At a charge of +1, it has 4 O at 1.52 to 1.55 Å, where Si had 4 O at 1.63 Å. At a charge of −1, it has 4 O at 1.52 to 1.56 Å, where Si had 4 O at 1.63 Å.", "These further numbers aren't settled. A state at a charge of 0 isn't counted, since a carrier might trap itself more deeply. If it is counted, then by r²SCAN's own states, at +1, 0 and −1, the metastable (+1/0) lies 0.62 eV below the conduction-band bottom. At a charge of 0 the search for a trapped electron found one that is bound by 1.24 eV, but only 25% of it lies on its leading atom. The distortion that traps the electron costs 2.42 eV, so that its light would peak at 2.20 eV.", "At a charge of −1, but for the move of the conduction-band bottom to HSE06's, electrons are bound hardly more deeply than in the perfect crystal, if at all, and may lie on the host. So that charge isn't counted. Whether a charge more negative than 0 is stable isn't known, since that turns on an energy that this method can't give.", "These numbers aren't settled, and are only for information. The charges that came out stable are +1 and −1. With the Fermi level at the valence-band top, the formation energy came out at 2.57 eV or less at a charge of 0 and 6.46 eV at −1. A bound isn't a run's energy, but that of the next charge with a weakly bound carrier added. Counted from the valence-band top, the runs put the level (+1/−1) at 4.83 eV.", "O₂ is taken as no richer than at 1000 K and 1 bar, and all else is at 0 K. With the Fermi level less than 3.19 eV above the valence-band top its energy is below zero, so it would form until it had pushed the Fermi level back.", "Only the nearest neighbours are listed, so longer bonds may be left out. HSE06 often makes so wide a gap too narrow, by a few tenths of an eV or, in the widest, by over 2 eV, so levels may lie further from one edge or both than is given, and one just inside the true gap may be missed. The edges' error also passes into the formation energies of charged states, and of those with a shallow or localised carrier.", "The remaining notes are on the crystal's structure and ground state.", "The crystal lies 19 meV per atom above another structure of this formula, one from the Materials Project in space group P2_1/c."], "on_the_method": {"known_error": "Twenty donors' levels were 0.15 eV from measured ones on average, but the seven deeper than 0.1 eV were 0.4 off and the worst 1.4; formation energies were 0.5 eV off for Schottky and Frenkel pairs, nearly all in halides, and a like calculation of neutral oxygen vacancies was 0.8 eV off."}}, "run_times": {"this_property": ["Our DFT code, r²SCAN single point (52 atoms, 18 k-points): 10 s on 16 vCPUs (AMD EPYC).", "Our DFT code, HSE06 single point (52 atoms, 8 k-points): 2.1 min on 32 vCPUs (AMD EPYC).", "Our DFT code, r²SCAN single point with band energies (52 atoms, 36 k-points, bands at 4 k-points): 16 s on 16 vCPUs (AMD EPYC).", "Our DFT code, r²SCAN DFPT Γ-point phonons, permittivity and Born charges with their ground state (52 atoms, 18 k-points, further k-points of its own for the field's response): 3.8 min on 16 vCPUs (AMD EPYC).", "pydefect, finite-size charge corrections, 19 runs: 2 to 4 s each on 4 vCPUs (AMD EPYC), summing to 56 s.", "Its runs, timed or not, include those on the perfect crystal, and any on an element, but not those behind its hull of competing phases."]}}